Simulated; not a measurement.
{"formula": "C8H7KO2S", "space_group": "P2_1/c", "property": "point defect", "of": {"defect": "F on O's site", "site": ["O", "4e", 0.1034, 0.0613, 0.6615]}, "method": {"name": "HSE06 supercell at one k-point, with the atoms held where r²SCAN+rVV10 left them after a search in PBEsol, and corrected for its size", "program": "VASP 6.6.1, with our DFT code for the band gap and the permittivities, and pydefect 0.10.1 for the correction"}, "notes": ["Charges from +1 to −1 were calculated, in a supercell of 152 atoms whose images lie 10.7 Å apart. There, at one mean-value k-point, away from Γ, VASP relaxed 14 defect structures with PBEsol, and then, with r²SCAN+rVV10, the best at each charge that the defect held. A relaxation stops, often at its first step in the second functional, once it is predicted to gain under 4 meV more in the first or 8 meV in the second, and that gain is counted. One that runs out of steps may have up to 50 meV left. The size correction (after Kumagai and Oba) uses a static permittivity of 3.7 to 4.2 by axis. Of two sites it is on the one that is lowest at a charge of +1, by 2.14 eV in PBEsol. Its other charges were started only there, and on another site its levels may differ.", "Each charge's spin was chosen at a k-point that splits degenerate levels, and in PBEsol unless another came close there, so a higher one may be the true one. Only the nearest neighbours are listed, so longer bonds may be left out.", "The remaining notes are on the crystal's structure and ground state.", "The gap in r²SCAN+rVV10 is typically 20 to 30% too narrow, by our tests."], "caution": "Some of these results are doubtful; see the notes after them.", "values": {"host_band_gap_eV": 4.31, "stable_charges": null, "transition_levels": [{"charges": "+1/0", "above_valence_band_eV": 1.58, "below_conduction_band_eV": 2.73}, {"charges": "0/-1", "above_valence_band_eV": null, "below_conduction_band_eV": null}]}, "structure": {"cell": {"a": 14.976, "b": 6.944, "c": 8.187, "beta": 99.66}, "sites": [["K", "4e", 0.0609, 0.1117, 0.3023], ["H", "4e", 0.2411, 0.1126, 0.1519], ["H", "4e", 0.2604, 0.6414, 0.42], ["H", "4e", 0.3334, 0.5395, 0.7331], ["H", "4e", 0.3361, 0.2119, 0.2863], ["H", "4e", 0.4288, 0.6117, 0.4808], ["H", "4e", 0.4285, 0.0721, 0.4807], ["H", "4e", 0.5116, 0.504, 0.2582], ["C", "4e", 0.1495, 0.5791, 0.1306], ["C", "4e", 0.2508, 0.5606, 0.1667], ["C", "4e", 0.2933, 0.0852, 0.2587], ["C", "4e", 0.2983, 0.5967, 0.3246], ["C", "4e", 0.2979, 0.0017, 0.5421], ["C", "4e", 0.3923, 0.5782, 0.3583], ["C", "4e", 0.3918, 0.0221, 0.5756], ["C", "4e", 0.4385, 0.5195, 0.2335], ["O", "4e", 0.1034, 0.0613, 0.6615], ["O", "4e", 0.2465, 0.0426, 0.3929], ["S", "4e", 0.1057, 0.7093, 0.5422]], "relaxed_in": "r²SCAN+rVV10", "starting_structure": "a measured one from the Crystallography Open Database"}, "ground_state": {"method": "r²SCAN+rVV10", "program": "our DFT code", "energy_above_hull_meV_per_atom": 198, "magnetic_order": "none"}, "notes_on_the_results": {"notes": ["VASP then ran HSE06 on three of the defect's structures and on the perfect cell, with the atoms held. Those are the states that were stable in r²SCAN or might become so, and the hybrid hasn't tested any other charge. The valence-band top is the perfect cell's highest level, moved by r²SCAN's step from its k-point to the true top, and the gap of 4.3 eV is HSE06's by our DFT code.", "The study in r²SCAN has these doubts. At a charge of −1, but for the move of the conduction-band bottom to HSE06's, electrons are bound hardly more deeply than in the perfect crystal, if at all, and may lie on the host. So that charge isn't counted. Whether a charge more negative than 0 is stable isn't known, since that turns on an energy that this method can't give. The hybrid ran only on its structures, so a level beside a charge of −1 isn't settled here either.", "As the Fermi level rises through the gap, the defect's charge seems to go from +1 to 0, then −1. (+1/0) lies 1.58 eV above the valence-band top and 2.73 eV below the conduction-band bottom. (0/−1) isn't settled, and came out 3.57 eV above the valence-band top and 0.74 eV below the conduction-band bottom.", "Counting from the valence-band top, the study from r²SCAN+rVV10's energies, in the same gap, has (+1/0) at 1.44 eV; (0/−1) at 3.30 eV. Not all of that study's levels are settled.", "At a charge of +1, it has 1 C at 1.39 Å, where O had 1 C at 1.24 Å, and lies 0.5 Å off the site. At a charge of 0, with one unpaired electron and 52% of the atoms' spin on one C, it has 1 C at 1.45 Å, where O had 1 C at 1.24 Å, and lies 0.7 Å off the site. At a charge of −1, with two unpaired electrons and 44% of the atoms' spin on one C, it has 3 K at 2.42 to 2.52 Å, 1 H at 2.59 Å and 1 C at 2.91 Å, where O had 1 C at 1.24 Å, and lies 0.5 Å off the site, and one C atom has moved 1.2 Å away from the defect's site.", "HSE06 often makes so wide a gap too narrow, by a few tenths of an eV or, in the widest, by over 2 eV, so levels may lie further from one edge or both than is given, and one just inside the true gap may be missed.", "The remaining notes are on the crystal's structure and ground state.", "Its volume ends 6% smaller than in the measured structure from which it began. The calculation leaves out thermal and zero-point expansion."], "on_the_method": {"known_error": "Twenty donors' levels were 0.13 eV from measured ones on average, but the eight deeper than 0.1 eV were 0.3 off and the worst 1.2."}}, "run_times": {"this_property": ["Our DFT code, r²SCAN single point, 2 runs (76 atoms): 9 s (12 k-points) and 20 s (48 k-points) on 16 vCPUs (AMD EPYC).", "Our DFT code, r²SCAN single point with band energies, 4 runs (76 atoms): from 10 s (24 k-points, bands at 4 k-points) to 27 s (12 k-points, bands at 44 k-points) on 16 vCPUs, summing to 70 s.", "Our DFT code, HSE06 single point with band energies (76 atoms, 9 k-points, bands at 4 k-points): 2.1 min on 32 vCPUs (AMD EPYC).", "Our DFT code, r²SCAN DFPT Γ-point phonons, permittivity and Born charges with their ground state (76 atoms, 12 k-points, further k-points of its own for the field's response): 3.1 min on 16 vCPUs (AMD EPYC).", "pydefect, finite-size charge corrections, 16 runs: 2 to 4 s each on 4 vCPUs, summing to 42 s.", "Its runs, timed or not, include those on the perfect crystal, and the semilocal search for the defect's structures."]}}